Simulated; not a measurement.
{"formula": "BaSr2MgSi2O8", "space_group": "P-3m1", "property": "vacancy", "of": {"defect": "Mg vacancy", "charge": 0}, "method": {"name": "r²SCAN supercell, relaxed in a fixed cell", "program": "dft", "known_error": "In 25 pure metals the vacancy's energy was 0.3 eV from the measured one on average and up to 1.1 eV off, and five vacancies other than O's in compounds with a gap were 0.2 to 1.1 eV too low; no alloy or metallic compound was checked, and of magnetic compounds only two oxides, whose O vacancies were 0.3 and 0.9 eV too high."}, "notes": ["It is in a supercell of 112 atoms that repeats every 11.0 Å.", "In the compound the chemical potential of Mg is at most its element's, and wherever it is lower, the vacancy costs less by as much.", "Only the neutral defect was calculated, though in a crystal with a gap a charged one may cost less.", "The remaining notes are on the crystal's structure and ground state.", "The gap in r²SCAN is typically 20 to 30% too narrow, by our tests."], "caution": "Some of these results are doubtful; see the notes after them.", "values": {"formation_energy_with_its_atom_put_in_its_element_eV": 9.57, "the_same_with_no_atom_moved_eV": 10.81, "element_as": "hcp Mg (space group P6_3/mmc)", "change_of_net_moment_muB": 1.9}, "structure": {"cell": {"a": 5.495, "c": 7.02}, "sites": [["Ba", "1a", 0, 0, 0], ["Sr", "2d", "1/3", "2/3", 0.3381], ["Mg", "1b", 0, 0, 0.5], ["Si", "2d", "1/3", "2/3", 0.7706], ["O", "2d", "1/3", "2/3", 0.9988], ["O", "6i", 0.1751, 0.8249, 0.6771]], "relaxed_in": "r²SCAN", "starting_structure": "a calculated one from the Materials Project"}, "ground_state": {"method": "r²SCAN", "program": "dft", "energy_above_hull_meV_per_atom": 0, "magnetic_order": "none"}, "notes_on_the_results": {"notes": ["Relaxing moves the nearest atoms: 6 O by 0.17 Å outwards.", "The crystal's gap in r²SCAN is 5.76 eV, and the vacancy leaves 2.0 holes in the valence band or near it.", "Many real oxides, nitrides and halides trap a hole on one or two anions beside a cation's vacancy, and a functional without exact exchange tends to spread it. So such a vacancy's empty levels may lie much deeper in the gap, and nothing here shows that it is a shallow acceptor.", "A learned potential (PET-OMat) gave DFT its first guess, and found no other low minimum by pushing the atoms around this vacancy. Two further starting structures for DFT had a new bond between two of the vacancy's anions. Those gave no clearly lower form."]}, "run_times": {"this_property": ["The learned potential PET-OMat, relaxations of a supercell with a vacancy (111 atoms, 1 defect position): 2.0 min on 16 vCPUs (Intel Xeon).", "r²SCAN relaxation in a fixed cell, 7 runs (9 k-points): from 29 s (111 atoms, 5 steps) to 2.5 min (111 atoms, spin-polarised, 5 steps) on 16 vCPUs (AMD EPYC), summing to 9.9 min.", "r²SCAN single point, 14 runs (111 atoms, spin-polarised): from 34 s to 8.1 min (both of those: 9 k-points) on 16 vCPUs (AMD EPYC), summing to 28 min.", "r²SCAN single point, 2 runs (14 atoms): 6 s (72 k-points) and 13 s (144 k-points) on 4 vCPUs (AMD EPYC).", "Together these used 11 vCPU-hours.", "Its runs, timed or not, include those on the perfect crystal, but not any shared ones behind its element's energy."]}}